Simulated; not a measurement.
{"formula": "Zr2TeSe", "space_group": "P4mm", "property": "plasma frequency and Fermi velocity", "method": {"name": "r²SCAN", "program": "The DFT code and BoltzTraP2 26.3.1", "known_error": "In our tests on 28 metals, its plasma frequencies missed the measured ones by 13% in the median and were mostly too high, most of all in the magnets Fe and FeSn, at 1.7 and 2.6 times the measured."}, "notes": ["BoltzTraP2 interpolated the bands from 3510 irreducible k-points. The sums over the Fermi surface are at 300 K, without spin–orbit coupling. The plasma frequency is Drude's, unscreened. All electrons are taken to have one mean free path λ, which isn't calculated. Correlations that make electrons heavier are left out."], "values": {"plasma_frequency_eV": 1.97, "rms_fermi_velocity_1e5_m_per_s": 2.37, "resistivity_times_mean_free_path_1e-16_ohm_m2": 34.7, "lowest_plasma_frequency_eV": 0.75, "highest_plasma_frequency_eV": 2.36, "resistivity_times_mean_free_path_along_best_axis_1e-16_ohm_m2": 24.9, "resistivity_times_mean_free_path_along_worst_axis_1e-16_ohm_m2": 164}, "structure": {"cell": {"a": 3.716, "c": 6.7}, "sites": [["Zr", "1a", 0, 0, 0], ["Zr", "1b", 0.5, 0.5, 0.2863], ["Te", "1a", 0, 0, 0.4779], ["Se", "1b", 0.5, 0.5, 0.871]], "relaxed_in": "r²SCAN", "starting_structure": "a calculated one from the Alexandria database"}, "ground_state": {"method": "r²SCAN", "program": "dft", "energy_above_hull_meV_per_atom": 105, "magnetic_order": "none"}, "notes_on_the_results": {"notes": ["The plasma frequency is 2.36 eV in the ab plane and 0.75 along c, with a root mean square of 1.97. On their own k-mesh, these sums have 0.61 states per eV and atom at the Fermi level.", "The resistivity times λ is 24.9 × 10⁻¹⁶ Ω m² in the ab plane and 164 along c, with a harmonic mean of 34.7."]}, "run_times": {"this_property": ["r²SCAN single point with band energies, 7 runs (4 atoms, 486 k-points): from 16 s (bands at 500 k-points) to 49 s (bands at 320 k-points) on 4 vCPUs, summing to 2.8 min.", "r²SCAN single point with band energies, 3 runs (4 atoms, 486 k-points): from 17 s (bands at 1,330 k-points) to 19 s (bands at 1,755 k-points) on 16 vCPUs (Intel Xeon), summing to 55 s.", "BoltzTraP2, band interpolation and Boltzmann transport, 4 runs (4 atoms, 5 bands): from 4 s (216 irreducible k-points) to 19 s (1,330 irreducible k-points) on 4 vCPUs (AMD EPYC), summing to 34 s.", "BoltzTraP2, band interpolation and Boltzmann transport (4 atoms, 5 bands, 3,510 irreducible k-points): 50 s on 32 vCPUs (Intel Xeon).", "Together these used 55 vCPU-minutes."]}}